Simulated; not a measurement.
{"title": "On ZnF₂(110), one Zn atom takes 1 CH₃COO in exchange for the surface's halide", "sort": "ligand exchange", "process": "A model of a step in thermal atomic layer etching. Materials and reagents are varied systematically, so this pair needn't be a known or workable etch.", "surface": "ZnF₂(110). The reacting atom is one of the top Zn atoms, chosen for its low coordination. It starts with 5 F as neighbours, of which no F is terminal.", "notation": "Each energy is that of its equation's right side less the left, so it's negative where energy is released. What isn't in square brackets is a gas.", "series": [{"series": "On fluorides and fluorinated surfaces, a metal atom takes 1 CH₃COO in exchange for the surface's halide", "what_changes": "the surface", "here": "ZnF₂(110)"}, {"series": "On ZnF₂(110), one Zn atom takes 1 of an anionic ligand in exchange for the surface's halide", "what_changes": "the ligand", "here": "CH₃COO"}, {"series": "On ZnF₂(110), one Zn atom takes one CH₃COO after another", "what_changes": "their number", "here": 1}], "method": {"slab": "The slab was cut from the crystal, at r²SCAN+rVV10's lattice, as a stoichiometric and nonpolar one whose ending the learned potential PET-MAD chose. Both its sides were relaxed in r²SCAN+rVV10 before its lowest atoms were held. For this record DFT relaxed all but the 40 held atoms of the slab's 144 (Zn₄₈F₉₆), in a periodic cell of 13.24 by 14.13 Å at 62° (1.65 nm²) that is 30 Å high.", "dft": "Plane-wave PAW DFT in our DFT code, with a cutoff of 570 eV (around which the plane waves fade out), the Γ point alone, Gaussian smearing of 0.02 eV and a dipole correction. Each gas is one molecule in a box, at the same cutoff. Structures were converged on r²SCAN+rVV10's own forces, to 0.03 eV/Å unless a doubt says otherwise, by our optimiser, in which a learned potential only chooses the next point. Each energy is then a single point with a search for lower electronic states, magnetic ones included. The values in HSE06-D3(BJ), rev-vdW-DF2, RPBE and ωB97M-V are such single points on r²SCAN+rVV10's structures, and not those methods' own minima or saddles. RPBE has no dispersion term, so can put a state that dispersion binds, as it does a large adsorbed molecule, far too high.", "search": "Each changed surface was searched with the potential PET-MAD-S 1.6, learned from r²SCAN without spin, with D3(BJ) added, in 144 to 624 relaxations from random starts, short hot dynamics, ligands placed anew and hops of anions. Only forms in which every ligand is whole and bonded to the reacting atom, and no other metal atom has moved by over 1.6 Å, were counted. Those counts include a deeper search, from new starts and with more moves of anions, for the surface without its Zn atom and 2 F. The vacancy was also searched without the limit on moves. Molecules' shapes and spins were searched with the learned potential OrbMol-v2. DFT relaxed the lowest one or few of each, and its own lowest is given. A lower form may exist.", "crystal": "The bulk crystal is ZnF₂ in the space group P4_2/mnm, relaxed in r²SCAN+rVV10, with a 5×5×7 mesh of k-points."}, "known_errors": ["This sort missed our check against the temperatures at which chlorosilanes and TiCl₄ begin to etch fluoride powders, which tests only an order. Over 17 cases, the energy of an atom's whole removal from one flat face in r²SCAN+rVV10 put 28 of 38 like pairs (74%) in the measured order, where the mark was 75% and chance gives 50%. Those cases rest on seven slabs, and no other ligand or sort of surface was tested.", "A search with twice the effort and another seed led DFT to a form of one of the changed surfaces over 0.1 eV lower in 11 of 46 repeated cases (by up to 1.33 eV). Those repeats were made without any deeper search. On halides, slabs with 1.5 to 2.1 times the atoms changed 12 cases' energies by 0.076 eV on average (2.1% of their mean size), and by at most 0.22. VASP, on the same structures and where it found the same total moments, changed 26 cases' energies by 0.035 eV on average (1.3% of their mean size), and by at most 0.18. A finer k-mesh changed 24 cases' energies by 0.007 eV on average (0.2% of their mean size), and by at most 0.08.", "With two or more ligands on the atom, one search alone can miss a far lower form. ", "Molecules and crystals passed our check of the changes between like cases, against measured or tabulated enthalpies, which include the vibrations that these energies lack. r²SCAN+rVV10's mean errors, with their shares of the enthalpies' mean size, were 0.17 eV (5%) for 19 sublimations of halides, 0.10 eV (9%) for 13 gaseous dimers and adducts, 0.31 eV (33%) for 9 gas reactions that each exchange two to four F for Cl (half of it from InF₃ alone) and 0.33 eV (35%) for 4 reactions that form gaseous acetylacetonates. In the first two groups its values mostly lie above the enthalpies. On r²SCAN+rVV10's structures the four shares were 4, 8, 50 and 52% in HSE06-D3(BJ); 11, 10, 39 and 46% in rev-vdW-DF2; 43, 42, 41 and 53% in RPBE; 4, 5, 35 and 24% in ωB97M-V.", "Energies are electronic ones, extrapolated to no smearing, with no zero-point, thermal or entropy terms and no spin–orbit coupling. They hold for this slab and coverage, and the slab's size wasn't varied for this case.", "These are differences between minima. No barrier was calculated, nor any decomposition of the ligands, and each gas is the one written molecule, though some would condense or form larger ones."], "values": [{"quantity": "energy to take up the last ligand from its acid", "definition": "[the starting surface] + CH₃COOH → [the surface with 1 CH₃COO on its Zn atom and 1 F fewer] + HF", "eV": {"r²SCAN+rVV10": -0.71, "HSE06-D3(BJ)": -0.65, "rev-vdW-DF2": -0.6, "RPBE": -0.06, "ωB97M-V": -0.73}, "agreement": "The 4 methods with dispersion agree on the sign, and span 0.13 eV, or 18% of r²SCAN+rVV10's value. RPBE, without dispersion, has the same sign as r²SCAN+rVV10."}, {"quantity": "energy for the atom to leave with its ligands", "definition": "[the surface with 1 CH₃COO on its Zn atom and 1 F fewer] → [the surface without its Zn atom and 2 F] + ZnF(CH₃COO)", "eV": {"r²SCAN+rVV10": 4.53, "HSE06-D3(BJ)": 4.02, "rev-vdW-DF2": 3.57, "RPBE": 1.84, "ωB97M-V": 4.36}, "agreement": "The 4 methods with dispersion agree on the sign, and span 0.96 eV, or 21% of r²SCAN+rVV10's value. RPBE, without dispersion, has the same sign as r²SCAN+rVV10."}, {"quantity": "energy for the atom to leave as its plain halide", "definition": "[the starting surface] → [the surface without its Zn atom and 2 F] + ZnF₂", "eV": {"r²SCAN+rVV10": 4.03, "HSE06-D3(BJ)": 3.59, "rev-vdW-DF2": 3.09, "RPBE": 1.83, "ωB97M-V": 3.85}, "agreement": "The 4 methods with dispersion agree on the sign, and span 0.94 eV, or 23% of r²SCAN+rVV10's value. RPBE, without dispersion, has the same sign as r²SCAN+rVV10."}, {"quantity": "energy of the whole removal from this site", "definition": "[the starting surface] + CH₃COOH → [the surface without its Zn atom and 2 F] + ZnF(CH₃COO) + HF", "eV": {"r²SCAN+rVV10": 3.81, "HSE06-D3(BJ)": 3.37, "rev-vdW-DF2": 2.96, "RPBE": 1.78, "ωB97M-V": 3.63}, "agreement": "The 4 methods with dispersion agree on the sign, and span 0.85 eV, or 22% of r²SCAN+rVV10's value. RPBE, without dispersion, has the same sign as r²SCAN+rVV10."}, {"quantity": "energy of the vacancy's healing", "definition": "[the surface without its Zn atom and 2 F] → [the surface without its Zn atom and 2 F, with its other metal atoms free to change sites]", "eV": {"HSE06-D3(BJ)": -0.65, "rev-vdW-DF2": -0.64, "RPBE": -0.57, "ωB97M-V": -0.68}}, {"quantity": "energy of the whole removal from the bulk crystal", "definition": "[one Zn atom's share of the bulk crystal] + CH₃COOH → ZnF(CH₃COO) + HF", "eV": {"r²SCAN+rVV10": 2.64, "HSE06-D3(BJ)": 2.36, "rev-vdW-DF2": 2.04, "RPBE": 1.22, "ωB97M-V": 2.5}, "agreement": "The 4 methods with dispersion agree on the sign, and span 0.60 eV, or 23% of r²SCAN+rVV10's value. RPBE, without dispersion, has the same sign as r²SCAN+rVV10."}], "notes": ["The energies of leaving and removal are to the vacancy at the atom's own site. Adding the energy of healing gives them once its neighbours have moved."], "states": {"about": "All of these are r²SCAN+rVV10's, unless a key names another method. An atom's number is its place in the cell, and a bonded neighbour is any atom within about 1.3 times the sum of the covalent radii. A slab's gap and edges are those of the whole thin slab at its k-points, surface states and underside included, so they aren't the material's own. Where a molecule has no bound empty level, its LUMO is a state of its box. The dipole is the whole cell's, and is positive where its positive end is on top. Numbers differ from state to state. Positions are those of the reacting atom, its ligands and their bonded neighbours, or of the atoms around a vacancy, with the vacuum along +z.", "each": [{"state": "the starting surface", "formula": "Zn₄₈F₉₆", "bonded_neighbours_Å": {"Zn43": "F87 1.96, F100 2.00, F120 2.00, F97 2.00, F123 2.00"}, "bonds_that_tie_it_to_the_surface_Å": {"Zn43": [1.96, 2.0, 2.0, 2.0, 2.0]}, "bader_charges_e": {"Zn43": 1.52}, "gap_eV": {"r²SCAN+rVV10": 3.79, "HSE06-D3(BJ)": 5.55}, "band_edges_from_the_vacuum_eV": {"r²SCAN+rVV10": {"highest_filled": -8.34, "lowest_empty": -4.55}, "HSE06-D3(BJ)": {"highest_filled": -9.63, "lowest_empty": -4.08}}, "dipole_e_Å": -0.05, "positions_Å": "Zn43 9.98 6.24 13.81; F87 9.83 6.24 11.85; F97 11.22 4.68 13.87; F100 11.22 7.80 13.88; F120 8.77 4.68 14.12; F123 8.77 7.80 14.12"}, {"state": "the surface with 1 CH₃COO on its Zn atom and 1 F fewer", "formula": "Zn₄₈C₂H₃O₂F₉₅", "other_starts_relaxed_by_dft_lie_higher_by_eV": [0.11, 0.4, 0.49], "bonded_neighbours_Å": {"Zn43": "O147 1.98, F87 2.04, F122 2.06, F119 2.06, F97 2.10, F99 2.10"}, "bonds_that_tie_it_to_the_surface_Å": {"Zn43": [2.04, 2.06, 2.06, 2.1, 2.1]}, "ligands'_bonds_to_metal_atoms_Å": ["CH₃COO: O144–Zn22 2.07, O144–Zn24 2.07, O147–Zn43 1.98"], "rise_from_its_starting_place_Å": 0.15, "bader_charges_e": {"Zn43": 1.51, "O144": -1.28, "O147": -1.24, "sum over the ligands": -0.67}, "gap_eV": {"r²SCAN+rVV10": 3.82, "HSE06-D3(BJ)": 5.33}, "band_edges_from_the_vacuum_eV": {"r²SCAN+rVV10": {"highest_filled": -7.84, "lowest_empty": -4.02}, "HSE06-D3(BJ)": {"highest_filled": -8.88, "lowest_empty": -3.55}}, "dipole_e_Å": 0.45, "positions_Å": "Zn22 13.28 4.65 13.88; Zn24 13.29 7.84 13.87; Zn43 10.10 6.24 13.96; F87 9.84 6.24 11.94; F97 11.28 4.54 13.60; F99 11.28 7.94 13.60; F119 8.79 4.65 14.11; F122 8.80 7.83 14.11; O144 12.98 6.25 15.16; C145 12.05 6.25 16.07; C146 12.50 6.28 17.49; O147 10.83 6.25 15.80; H148 13.19 5.46 17.66; H149 13.05 7.21 17.65; H150 11.66 6.23 18.17"}, {"state": "CH₃COOH", "formula": "C₂H₄O₂", "bonded_neighbours_Å": {"H1": "O2 0.97"}, "bader_charges_e": {"H1": 0.59, "O5": -1.23}}, {"state": "HF", "formula": "HF", "bonded_neighbours_Å": {"H1": "F2 0.92"}, "bader_charges_e": {"H1": 0.72, "F2": -0.72}}, {"state": "the surface without its Zn atom and 2 F", "formula": "Zn₄₇F₉₄", "other_starts_relaxed_by_dft_lie_higher_by_eV": [0.1, 0.11], "bonded_neighbours_Å": {"F86": "Zn15 1.92, Zn17 1.93", "F96": "Zn42 1.90, Zn22 1.92", "F99": "Zn24 1.90, Zn43 1.91", "F119": "Zn42 1.91, Zn36 1.92", "Zn43": "F128 1.88, F99 1.91, F90 1.99, F124 2.08, F102 2.10", "Zn36": "F131 1.91, F119 1.92, F121 1.96, F118 2.06, F120 2.14", "Zn38": "F128 1.93, F132 1.93, F131 1.95, F123 2.15, F122 2.17, F121 2.22", "Zn22": "F127 1.92, F96 1.92, F97 1.97, F94 2.00, F95 2.18"}, "gap_eV": {"r²SCAN+rVV10": 3.79, "HSE06-D3(BJ)": 5.56}, "dipole_e_Å": 0.13, "positions_Å": "Zn22 13.20 4.50 13.74; Zn36 6.74 4.86 13.82; Zn38 6.72 7.88 14.09; Zn43 10.00 9.27 13.84; F86 9.79 6.23 11.87; F96 11.29 4.52 13.95; F99 11.41 7.98 13.91; F119 8.34 4.06 14.52"}, {"state": "ZnF(CH₃COO)", "formula": "ZnC₂H₃O₂F", "bonded_neighbours_Å": {"Zn1": "F2 1.74, O6 1.99, O3 2.00, C4 2.32"}, "bader_charges_e": {"Zn1": 1.34, "F2": -0.71, "O3": -1.22, "O6": -1.22}, "homo_lumo_gap_eV": {"r²SCAN+rVV10": 5.59, "HSE06-D3(BJ)": 6.8}, "positions_Å": "Zn1 7.31 9.59 8.03; F2 6.08 10.82 8.08; O3 8.16 8.05 8.98; C4 8.94 7.95 7.98; C5 9.99 6.88 7.93; O6 8.81 8.77 7.02; H7 10.09 6.39 8.89; H8 9.70 6.15 7.17; H9 10.93 7.32 7.61"}, {"state": "ZnF₂", "formula": "ZnF₂", "bonded_neighbours_Å": {"Zn1": "F3 1.71, F2 1.71"}, "bader_charges_e": {"Zn1": 1.36, "F3": -0.68}}, {"state": "the surface without its Zn atom and 2 F, with its other metal atoms free to change sites", "formula": "Zn₄₇F₉₄", "other_starts_relaxed_by_dft_lie_higher_by_eV": [0.11], "bonded_neighbours_Å": {"Zn38": "F122 1.93, F86 1.97, F96 2.01, F120 2.03, F131 2.03", "F86": "Zn38 1.97, Zn15 2.03, Zn17 2.03", "F96": "Zn42 1.98, Zn38 2.01, Zn22 2.12", "F120": "Zn24 2.03, Zn43 2.03, Zn38 2.03", "Zn43": "F122 1.93, F90 1.97, F101 2.01, F120 2.03, F123 2.03", "Zn42": "F82 1.96, F96 1.98, F115 2.00, F93 2.01, F131 2.02", "Zn24": "F128 1.94, F127 1.94, F120 2.03, F98 2.03, F99 2.14, F97 2.14", "Zn36": "F119 1.88, F130 1.91, F117 2.01, F118 2.07, F131 2.07"}, "gap_eV": {"r²SCAN+rVV10": 3.79, "HSE06-D3(BJ)": 5.55}, "dipole_e_Å": 0.3}]}, "run_times": ["r²SCAN+rVV10 relaxation in our DFT code, with the learned potential PET-MAD choosing the steps, 10 runs (141 to 150 atoms): 34 to 352 s each on 16 vCPUs (AMD EPYC, Intel Xeon).", "r²SCAN+rVV10 single point in our DFT code, with a search for lower electronic states, 10 runs (141 to 150 atoms): 64 to 220 s each on 16 vCPUs (AMD EPYC, Intel Xeon, Intel Xeon 6975P-C).", "search for low forms with the learned potential PET-MAD and D3(BJ), 4 runs (141 to 150 atoms): 2,000 to 4,785 s each on 16 vCPUs (AMD EPYC, Intel Xeon).", "search for low forms with the learned potential PET-MAD and D3(BJ), 2 runs (141 to 144 atoms): 1,988 to 2,667 s each on 32 vCPUs (AMD EPYC, Intel Xeon).", "rev-vdW-DF2 single point in our DFT code, with a search for lower electronic states, 4 runs (141 to 150 atoms): 45 to 120 s each on 16 vCPUs (AMD EPYC, Intel Xeon 6975P-C).", "RPBE single point in our DFT code, with a search for lower electronic states, 4 runs (141 to 150 atoms): 33 to 89 s each on 16 vCPUs (AMD EPYC, Intel Xeon 6975P-C).", "HSE06-D3(BJ) single point in our DFT code, with a search for lower electronic states, 2 runs (141 to 144 atoms): 16 to 18 s each on one H200.", "ωB97M-V single point in our DFT code, with a search for lower electronic states, 2 runs (141 to 144 atoms): 42 to 44 s each on one H200.", "HSE06-D3(BJ) single point in our DFT code, with a search for lower electronic states, 2 runs (141 to 150 atoms): 18 to 27 s each on one H100.", "ωB97M-V single point in our DFT code, with a search for lower electronic states, 2 runs (141 to 150 atoms): 42 to 51 s each on one H100.", "search for a molecule's low forms with the learned potential OrbMol-v2, 4 runs (2 to 9 atoms): 10 to 20 s each on 8 vCPUs (AMD EPYC, Intel Xeon).", "r²SCAN+rVV10 relaxation of a molecule in our DFT code, with the learned potential OrbMol-v2 choosing the steps, 4 runs (2 to 9 atoms): 12 to 36 s each on 16 vCPUs (AMD EPYC, Intel Xeon).", "r²SCAN+rVV10 single point of a molecule in our DFT code, with a search for lower electronic states, 4 runs (2 to 9 atoms): 30 to 44 s each on 8 vCPUs (AMD EPYC).", "rev-vdW-DF2 single point of a molecule in our DFT code, with a search for lower electronic states, 4 runs (2 to 9 atoms): 16 to 30 s each on 8 vCPUs (AMD EPYC).", "RPBE single point of a molecule in our DFT code, with a search for lower electronic states, 4 runs (2 to 9 atoms): 9 to 19 s each on 8 vCPUs (AMD EPYC).", "HSE06-D3(BJ) single point of a molecule in our DFT code, with a search for lower electronic states, 3 runs (2 to 8 atoms): 19 to 28 s each on 8 vCPUs (AMD EPYC).", "ωB97M-V single point of a molecule in our DFT code, with a search for lower electronic states, 3 runs (2 to 8 atoms): 60 to 117 s each on 8 vCPUs (AMD EPYC).", "HSE06-D3(BJ) single point of a molecule in our DFT code, with a search for lower electronic states (9 atoms): 61 s on 16 vCPUs (Intel Xeon).", "ωB97M-V single point of a molecule in our DFT code, with a search for lower electronic states (9 atoms): 108 s on 16 vCPUs (AMD EPYC).", "r²SCAN+rVV10 single point of the bulk crystal in our DFT code, with a search for lower electronic states (6 atoms): 3 s on 16 vCPUs (AMD EPYC).", "rev-vdW-DF2 single point of the bulk crystal in our DFT code, with a search for lower electronic states (6 atoms): 4 s on 16 vCPUs (AMD EPYC).", "RPBE single point of the bulk crystal in our DFT code, with a search for lower electronic states (6 atoms): 3 s on 16 vCPUs (AMD EPYC).", "HSE06-D3(BJ) single point of the bulk crystal in our DFT code, with a search for lower electronic states (6 atoms): 47 s on 16 vCPUs (AMD EPYC).", "ωB97M-V single point of the bulk crystal in our DFT code, with a search for lower electronic states (6 atoms): 15 s on one H200."]}